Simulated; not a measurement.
{"material": "monolayer PbI₂ on Ti₃C₂Cl₂", "family": "contacts to monolayer semiconductors", "design": {"channel": "PbI2", "contact": "Ti3C2Cl2", "face": null}, "system": "monolayer PbI₂ on Ti₃C₂Cl₂", "channel": "PbI₂", "contact": "Ti₃C₂Cl₂", "contact_structure": "chlorine-ended MXene", "contact_face": "(0001)", "method": "One unstrained sheet on a slab of the contact, relaxed in r²SCAN+rVV10 by our DFT code, with 0.1 eV of Gaussian smearing, from a structure that the learned potential PET-MAD had chosen and relaxed. The Fermi level and the electrostatic potential are from r²SCAN+rVV10 single points in our DFT code. The work of separation is from r²SCAN+rVV10 single points on the whole and its two parts, in our DFT code. The free sheet's HSE06 band edges, from our DFT code, with spin–orbit shifts from HSE06 runs with and without the coupling in our DFT code, are placed by the electrostatic potential at the sheet's innermost atoms. The values are the cells' weighted mean. The check against measurements used spin–orbit shifts from r²SCAN+rVV10 in VASP, and wasn't repeated with the shifts that are used here.", "check_against_measurements": {"summary": "Against published spectra of 18 monolayers on clean conductors (such as those of Bruix et al.), hole barriers were 0.20 eV off (root mean square, and 0.64 at worst), and the change from one channel to another 0.13 eV off, while three monolayer transistors' electron barriers (Xing et al. and Liu et al.) were 0.16 to 0.63 eV under the calculated ones. The change from one contact to another is much less sure: in those spectra it was 0.23 eV off, no better than predicting no change (0.20), and in devices, mostly of thicker flakes that were calculated as one sheet, it was 0.34 eV off against 0.42, a gain that rests on one laboratory's series, with only 5 of 14 large calculated changes measured at half their size or more. One more measured contact gave no result, as its relaxation didn't settle. A later comparison, with one spectrum each of MoSSe, WSSe, PtTe₂, phosphorene, arsenene and PbI₂ (such as that of Sakano et al.), was worse: their hole barriers were 0.38 eV off (0.73 for phosphorene), and a change of channel 0.41 eV, against 0.73 for predicting none. Beyond those, only the dichalcogenides of Mo and W, PtSe₂, InSe and GaSe were compared. The other properties, the metallic compounds and most of the other contacts weren't.", "properties": {"electron barrier": {"bar": "missed, with an error of 0.23 eV in a change of contact in spectra, against 0.20 for predicting no change, though it met the bar in devices and, over all the spectra, for a change of channel", "least_change_taken_as_resolved": "0.45 eV"}, "hole barrier": {"bar": "missed, with an error of 0.23 eV in a change of contact in spectra, against 0.20 for predicting no change, though it met the bar in devices and, over all the spectra, for a change of channel", "least_change_taken_as_resolved": "0.45 eV"}}, "failed": {"a barrier's change between two contacts, against spectra": "an error in a change of 0.23 eV, against a bar of 0.40 and 0.20 for predicting no change, though it beat that against devices"}}, "limits": "This is an ideal, clean and static contact to an undoped sheet, unlike a metal that is evaporated straight onto one. The free sheet's edges are moved rigidly, which leaves out the contact's screening of the gap and the mixing of their states. Barriers read from transistors can be far lower. Only pure Fe, Co and Ni have spin, and no charge density wave is looked for, though a contact's free top layer can relax into one. The sheet can shift one thin slab's work function by up to about 0.3 eV.", "definitions": "The electron barrier is the sheet's conduction edge less the Fermi level, and the hole barrier the Fermi level less its valence edge. The spacing is between the two facing planes of atoms. The work of separation parts the two without letting either relax.", "free_sheet": {"structure": "1T", "lattice_A": [4.556, 4.556], "ionisation_energy_eV": 6.732, "electron_affinity_eV": 4.278}, "values": {"electron_barrier_eV": 0.199, "hole_barrier_eV": 2.255, "work_function_of_slab_underside_eV": 4.447, "vacuum_level_change_on_adding_sheet_eV": 0.026, "rigid_work_of_separation_J_per_m2": 0.188, "spacing_between_outer_planes_A": 3.542}, "cells": [{"contact_thickness": "1 layer", "contact_strains": [-0.0119, -0.0119], "area_A2": 161.77, "weight": 1, "values": {"electron_barrier_eV": 0.199, "hole_barrier_eV": 2.255, "work_function_of_slab_underside_eV": 4.447, "vacuum_level_change_on_adding_sheet_eV": 0.026, "rigid_work_of_separation_J_per_m2": 0.188, "spacing_between_outer_planes_A": 3.542}, "largest_force_eV_per_A": 0.008, "structure_from_learned_potential": {"cell_A": [[13.667, 0.0, 0.0], [-6.834, 11.836, 0.0], [0.0, 0.0, 29.437]], "symbols": ["I", "Pb", "I", "I", "Pb", "I", "I", "Pb", "I", "I", "Pb", "I", "I", "Pb", "I", "I", "Pb", "I", "I", "Pb", "I", "I", "Pb", "I", "I", "Pb", "I", "Cl", "Cl", "Cl", "Cl", "Cl", "Cl", "Cl", "Cl", "Cl", "Cl", "Cl", "Cl", "Cl", "Cl", "Cl", "Cl", "Cl", "Cl", "Cl", "Ti", "Ti", "Ti", "Ti", "Ti", "Ti", "Ti", "Ti", "Ti", "Ti", "Ti", "Ti", "Ti", "Ti", "Ti", "Ti", "Ti", "Ti", "Ti", "C", "C", "C", "C", "C", "C", "C", "C", "C", "C", "C", "C", "C", "C", "C", "C", "C", "C", "C", "Ti", "Ti", "Ti", "Ti", "Ti", "Ti", "Ti", "Ti", "Ti", "Ti", "Ti", "Ti", "Ti", "Ti", "Ti", "Ti", "Ti", "Ti", "Ti", "C", "C", "C", "C", "C", "C", "C", "C", "C", "C", "C", "C", "C", "C", "C", "C", "C", "C", "C", "Ti", "Ti", "Ti", "Ti", "Ti", "Ti", "Ti", "Ti", "Ti", "Ti", "Ti", "Ti", "Ti", "Ti", "Ti", "Ti", "Ti", "Ti", "Ti", "Cl", "Cl", "Cl", "Cl", "Cl", "Cl", "Cl", "Cl", "Cl", "Cl", "Cl", "Cl", "Cl", "Cl", "Cl", "Cl", "Cl", "Cl", "Cl"], "positions_A": [[-0.459, 1.478, 22.424], [-0.466, 4.109, 20.533], [1.805, 2.798, 18.636], [-2.747, 5.422, 22.426], [-2.744, 8.054, 20.534], [-0.45, 6.76, 18.651], [-5.026, 9.368, 22.423], [-5.02, 11.996, 20.525], [-2.73, 10.683, 18.633], [4.092, 1.467, 22.424], [4.09, 4.103, 20.535], [6.368, 2.79, 18.63], [1.812, 5.408, 22.437], [1.813, 8.051, 20.557], [4.064, 6.731, 18.651], [-0.474, 9.373, 22.436], [-0.462, 11.996, 20.531], [1.832, 10.656, 18.649], [8.651, 1.477, 22.425], [8.646, 4.106, 20.527], [10.926, 2.79, 18.631], [6.37, 5.416, 22.426], [6.367, 8.049, 20.531], [8.65, 6.735, 18.63], [4.103, 9.371, 22.435], [4.094, 11.997, 20.533], [6.368, 10.668, 18.632], [-3.965, 10.589, 15.088], [-3.596, 7.476, 15.095], [-1.081, 9.342, 15.1], [1.433, 11.216, 15.077], [-0.724, 6.224, 15.076], [1.795, 8.097, 15.104], [4.311, 9.965, 15.1], [-0.364, 3.113, 15.097], [2.155, 4.984, 15.1], [4.677, 6.852, 15.076], [7.19, 8.719, 15.097], [-0.001, 0.003, 15.088], [2.517, 1.863, 15.087], [5.028, 3.738, 15.095], [7.547, 5.602, 15.093], [5.392, 0.622, 15.097], [7.913, 2.49, 15.093], [10.426, 4.362, 15.094], [10.786, 1.24, 15.094], [1.797, 0.207, 13.379], [-4.677, 8.929, 13.382], [-2.158, 10.798, 13.384], [7.192, 0.832, 13.381], [-1.8, 7.684, 13.382], [0.718, 9.55, 13.383], [3.237, 11.42, 13.382], [-1.44, 4.567, 13.381], [1.08, 6.437, 13.383], [3.594, 8.308, 13.383], [6.113, 10.174, 13.384], [12.587, 1.454, 13.382], [1.437, 3.323, 13.384], [3.954, 5.19, 13.382], [6.474, 7.06, 13.38], [4.316, 2.076, 13.382], [6.832, 3.946, 13.383], [9.351, 5.814, 13.383], [9.71, 2.699, 13.383], [3.597, 0.414, 12.329], [-2.878, 9.137, 12.329], [-0.36, 11.004, 12.329], [8.991, 1.038, 12.329], [0.0, 7.89, 12.329], [2.516, 9.759, 12.329], [5.036, 11.628, 12.33], [0.36, 4.776, 12.329], [2.877, 6.645, 12.329], [5.394, 8.514, 12.329], [-5.756, 10.381, 12.329], [0.719, 1.662, 12.329], [3.236, 3.529, 12.329], [5.754, 5.398, 12.329], [8.273, 7.267, 12.328], [6.113, 2.285, 12.328], [8.631, 4.152, 12.33], [-2.519, 6.021, 12.329], [11.508, 2.906, 12.328], [-3.957, 10.591, 11.047], [-3.598, 7.476, 11.047], [-1.08, 9.345, 11.047], [1.438, 11.214, 11.047], [-0.72, 6.23, 11.047], [1.797, 8.099, 11.047], [4.315, 9.968, 11.047], [-0.36, 3.115, 11.047], [2.157, 4.984, 11.047], [4.675, 6.854, 11.047], [7.192, 8.722, 11.047], [-0.001, 0.001, 11.047], [2.517, 1.87, 11.047], [5.034, 3.738, 11.047], [7.552, 5.607, 11.047], [5.394, 0.624, 11.047], [7.912, 2.493, 11.047], [10.429, 4.361, 11.047], [10.789, 1.246, 11.047], [1.798, 0.208, 9.766], [-4.676, 8.929, 9.766], [-2.158, 10.798, 9.766], [7.193, 0.831, 9.766], [-1.798, 7.683, 9.766], [0.719, 9.552, 9.766], [3.237, 11.421, 9.766], [-1.439, 4.568, 9.766], [1.079, 6.437, 9.766], [3.597, 8.306, 9.766], [6.114, 10.175, 9.766], [12.588, 1.454, 9.766], [1.439, 3.322, 9.766], [3.956, 5.191, 9.766], [6.474, 7.06, 9.766], [4.316, 2.076, 9.766], [6.834, 3.945, 9.766], [9.351, 5.814, 9.766], [9.711, 2.7, 9.766], [3.597, 0.415, 8.709], [-2.877, 9.137, 8.709], [-0.36, 11.006, 8.709], [8.992, 1.038, 8.709], [0.0, 7.891, 8.709], [2.518, 9.76, 8.709], [5.035, 11.628, 8.709], [0.36, 4.776, 8.709], [2.877, 6.645, 8.709], [5.395, 8.514, 8.709], [-5.755, 10.383, 8.709], [0.719, 1.661, 8.709], [3.237, 3.53, 8.709], [5.755, 5.399, 8.709], [8.272, 7.268, 8.709], [6.114, 2.284, 8.709], [8.632, 4.153, 8.709], [-2.518, 6.022, 8.709], [11.509, 2.907, 8.709], [-3.956, 10.59, 7.0], [-3.597, 7.475, 7.0], [-1.079, 9.344, 7.0], [1.439, 11.213, 7.0], [-0.719, 6.23, 7.0], [1.798, 8.098, 7.0], [4.316, 9.967, 7.0], [-0.36, 3.115, 7.0], [2.158, 4.984, 7.0], [4.676, 6.852, 7.0], [7.193, 8.721, 7.0], [0.0, 0.0, 7.0], [2.518, 1.869, 7.0], [5.035, 3.738, 7.0], [7.553, 5.607, 7.0], [5.395, 0.623, 7.0], [7.913, 2.492, 7.0], [10.43, 4.361, 7.0], [10.79, 1.246, 7.0]]}, "structure_after_dft": {"cell_A": [[13.667, 0.0, 0.0], [-6.834, 11.836, 0.0], [0.0, 0.0, 29.437]], "symbols": ["I", "Pb", "I", "I", "Pb", "I", "I", "Pb", "I", "I", "Pb", "I", "I", "Pb", "I", "I", "Pb", "I", "I", "Pb", "I", "I", "Pb", "I", "I", "Pb", "I", "Cl", "Cl", "Cl", "Cl", "Cl", "Cl", "Cl", "Cl", "Cl", "Cl", "Cl", "Cl", "Cl", "Cl", "Cl", "Cl", "Cl", "Cl", "Cl", "Ti", "Ti", "Ti", "Ti", "Ti", "Ti", "Ti", "Ti", "Ti", "Ti", "Ti", "Ti", "Ti", "Ti", "Ti", "Ti", "Ti", "Ti", "Ti", "C", "C", "C", "C", "C", "C", "C", "C", "C", "C", "C", "C", "C", "C", "C", "C", "C", "C", "C", "Ti", "Ti", "Ti", "Ti", "Ti", "Ti", "Ti", "Ti", "Ti", "Ti", "Ti", "Ti", "Ti", "Ti", "Ti", "Ti", "Ti", "Ti", "Ti", "C", "C", "C", "C", "C", "C", "C", "C", "C", "C", "C", "C", "C", "C", "C", "C", "C", "C", "C", "Ti", "Ti", "Ti", "Ti", "Ti", "Ti", "Ti", "Ti", "Ti", "Ti", "Ti", "Ti", "Ti", "Ti", "Ti", "Ti", "Ti", "Ti", "Ti", "Cl", "Cl", "Cl", "Cl", "Cl", "Cl", "Cl", "Cl", "Cl", "Cl", "Cl", "Cl", "Cl", "Cl", "Cl", "Cl", "Cl", "Cl", "Cl"], "positions_A": [[-0.443, 1.472, 22.362], [-0.468, 4.113, 20.496], [1.793, 2.816, 18.592], [-2.763, 5.425, 22.368], [-2.748, 8.061, 20.492], [-0.44, 6.768, 18.642], [-5.032, 9.385, 22.362], [-5.02, 11.995, 20.45], [-2.713, 10.683, 18.588], [4.081, 1.452, 22.362], [4.084, 4.094, 20.494], [6.356, 2.782, 18.59], [1.813, 5.387, 22.407], [1.814, 8.05, 20.564], [4.049, 6.735, 18.64], [-0.492, 9.383, 22.404], [-0.456, 11.994, 20.489], [1.832, 10.64, 18.637], [8.661, 1.486, 22.364], [8.646, 4.105, 20.461], [10.938, 2.789, 18.59], [6.374, 5.404, 22.366], [6.364, 8.044, 20.49], [8.647, 6.749, 18.59], [4.122, 9.384, 22.402], [4.104, 11.995, 20.487], [6.359, 10.653, 18.587], [-3.962, 10.59, 15.058], [-3.593, 7.478, 15.065], [-1.078, 9.344, 15.072], [1.436, 11.217, 15.049], [-0.721, 6.226, 15.048], [1.799, 8.099, 15.074], [4.315, 9.967, 15.072], [-0.36, 3.116, 15.071], [2.158, 4.985, 15.073], [4.68, 6.854, 15.049], [7.194, 8.721, 15.071], [0.002, 0.006, 15.058], [2.521, 1.865, 15.057], [5.032, 3.74, 15.066], [7.55, 5.604, 15.065], [5.396, 0.624, 15.071], [7.917, 2.491, 15.065], [10.429, 4.365, 15.066], [10.79, 1.242, 15.064], [1.798, 0.208, 13.352], [-4.676, 8.929, 13.356], [-2.158, 10.798, 13.358], [7.193, 0.832, 13.354], [-1.798, 7.684, 13.354], [0.719, 9.552, 13.356], [3.238, 11.421, 13.354], [-1.439, 4.568, 13.354], [1.08, 6.438, 13.356], [3.596, 8.307, 13.356], [6.114, 10.175, 13.358], [12.588, 1.455, 13.356], [1.439, 3.323, 13.358], [3.956, 5.191, 13.355], [6.475, 7.061, 13.354], [4.317, 2.077, 13.356], [6.834, 3.945, 13.356], [9.351, 5.815, 13.356], [9.712, 2.7, 13.356], [3.598, 0.415, 12.321], [-2.878, 9.138, 12.322], [-0.36, 11.005, 12.322], [8.992, 1.039, 12.321], [0.001, 7.89, 12.322], [2.517, 9.76, 12.322], [5.036, 11.629, 12.322], [0.36, 4.776, 12.322], [2.878, 6.646, 12.322], [5.395, 8.514, 12.322], [-5.755, 10.382, 12.321], [0.719, 1.663, 12.321], [3.237, 3.53, 12.322], [5.755, 5.399, 12.321], [8.273, 7.268, 12.322], [6.114, 2.285, 12.322], [8.632, 4.153, 12.322], [-2.518, 6.022, 12.321], [11.509, 2.907, 12.322], [-3.956, 10.59, 11.05], [-3.596, 7.476, 11.051], [-1.079, 9.345, 11.051], [1.439, 11.213, 11.05], [-0.719, 6.23, 11.05], [1.798, 8.099, 11.051], [4.316, 9.967, 11.051], [-0.359, 3.115, 11.051], [2.158, 4.984, 11.051], [4.676, 6.853, 11.05], [7.193, 8.722, 11.051], [-0.0, 0.0, 11.05], [2.518, 1.869, 11.05], [5.035, 3.738, 11.051], [7.553, 5.606, 11.051], [5.395, 0.623, 11.051], [7.913, 2.492, 11.051], [10.43, 4.361, 11.051], [10.79, 1.246, 11.051], [1.798, 0.208, 9.779], [-4.676, 8.929, 9.779], [-2.158, 10.798, 9.779], [7.193, 0.831, 9.779], [-1.798, 7.683, 9.779], [0.719, 9.552, 9.779], [3.237, 11.421, 9.779], [-1.439, 4.568, 9.779], [1.079, 6.437, 9.779], [3.597, 8.306, 9.779], [6.114, 10.175, 9.779], [12.588, 1.454, 9.779], [1.439, 3.322, 9.779], [3.956, 5.191, 9.779], [6.474, 7.06, 9.779], [4.316, 2.076, 9.779], [6.834, 3.945, 9.779], [9.351, 5.814, 9.779], [9.711, 2.7, 9.779], [3.597, 0.415, 8.746], [-2.877, 9.137, 8.746], [-0.36, 11.006, 8.746], [8.992, 1.038, 8.746], [0.0, 7.891, 8.746], [2.518, 9.76, 8.746], [5.035, 11.628, 8.746], [0.36, 4.776, 8.746], [2.877, 6.645, 8.746], [5.395, 8.514, 8.746], [-5.755, 10.383, 8.746], [0.719, 1.661, 8.746], [3.237, 3.53, 8.746], [5.755, 5.399, 8.746], [8.272, 7.268, 8.746], [6.114, 2.284, 8.746], [8.632, 4.153, 8.746], [-2.518, 6.022, 8.746], [11.509, 2.907, 8.746], [-3.956, 10.59, 7.037], [-3.597, 7.475, 7.037], [-1.079, 9.344, 7.037], [1.439, 11.213, 7.037], [-0.719, 6.23, 7.037], [1.798, 8.098, 7.037], [4.316, 9.967, 7.037], [-0.36, 3.115, 7.037], [2.158, 4.984, 7.037], [4.676, 6.852, 7.037], [7.193, 8.721, 7.037], [0.0, 0.0, 7.037], [2.518, 1.869, 7.037], [5.035, 3.738, 7.037], [7.553, 5.607, 7.037], [5.395, 0.623, 7.037], [7.913, 2.492, 7.037], [10.43, 4.361, 7.037], [10.79, 1.246, 7.037]]}}], "run_times": ["starting structure from the learned potential PET-MAD (160 atoms): 49 s on 16 vCPUs (AMD EPYC).", "r²SCAN+rVV10 relaxation in our DFT code (160 atoms): 468 s on 60 vCPUs (AMD EPYC).", "r²SCAN+rVV10 single point in our DFT code (160 atoms): 240 s on 60 vCPUs (AMD EPYC).", "r²SCAN+rVV10 single points on the whole and its two parts in our DFT code (160 atoms): 251 s on 60 vCPUs (AMD EPYC).", "HSE06 run on the free sheet of PbI₂ for its spin–orbit shifts, without the coupling, started from r²SCAN, in our DFT code (3 atoms): 760 s on 16 vCPUs (Intel Xeon).", "HSE06 run on the free sheet of PbI₂ for its spin–orbit shifts, with the coupling, started from r²SCAN, in our DFT code (3 atoms): 3,174 s on 16 vCPUs (Intel Xeon)."]}